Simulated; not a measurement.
{"formula": "CaNi2Ga3", "space_group": "Cmcm", "property": "Bader charges", "method": {"name": "r²SCAN, with Bader's analysis of the density", "program": "our DFT code", "known_error": "In our tests on over 100 crystals, our DFT code's and VASP's mean charges of an element differed by 0.01 e in the median, and by about 0.3 e at most, in perchlorates, where our DFT code's match a calculation with all the electrons."}, "notes": ["Sites are numbered by element in the order of the structure's list, and are given only where an element's atoms differ by 0.05 e or more.", "A Bader charge is not an oxidation state: in a salt it's usually smaller, and in an alloy it also counts how the atoms share the space.", "Our own script averages the atoms' charges, and gives any maximum of the density on a bond between two like atoms of a non-metal or metalloid to those atoms.", "Electrons between the atoms, as in an electride, count as an atom's unless the density has a maximum there."], "values": {"mean_charges_e": {"Ca": 1.37, "Ni": -0.5, "Ga": -0.12}, "charges_of_unlike_sites_e": {"Ga1": -0.04, "Ga2": -0.17}, "mean_basin_volumes_Å3": {"Ca": 14.4, "Ni": 14.9, "Ga": 17.6}}, "structure": {"cell": {"a": 9.785, "b": 7.78, "c": 5.091}, "sites": [["Ca", "4c", 0, 0.1585, 0.25], ["Ni", "8e", 0.2921, 0, 0], ["Ga", "4c", 0, 0.5557, 0.25], ["Ga", "8g", 0.1903, 0.7785, 0.25]], "relaxed_in": "r²SCAN", "starting_structure": "a calculated one from the Materials Project"}, "ground_state": {"method": "r²SCAN", "program": "our DFT code", "energy_above_hull_meV_per_atom": 0, "magnetic_order": "none"}, "run_times": {"this_property": ["Our DFT code, r²SCAN single point with Bader charges (12 atoms, 480 k-points): 10 s on 16 vCPUs (AMD EPYC)."]}}